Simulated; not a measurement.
{"formula": "NaMnPuCl6", "space_group": "P-31c", "property": "band gap", "method": {"name": "HSE06, without phonons or spin–orbit coupling", "program": "dft", "known_error": "We have no test on such magnets, and in our tests on four magnetic dioxides of actinides HSE06 missed the measured gap by 0.3 eV on average."}, "notes": ["Excitations within a partly filled d shell can absorb light far below this gap.", "Spin–orbit coupling, which is left out, splits a partly filled f shell, and may change this gap markedly.", "The remaining notes are on the crystal's structure and ground state.", "A partly filled 5f shell has several states in r²SCAN, and a calculation can end in one that is up to 0.1 eV per atom above the lowest, with another gap and another ranking of the magnetic orders.", "r²SCAN puts the filled 5f levels of plutonium too high and the empty ones too low, so the real gap may be much wider than r²SCAN's, as it was by 1.5 to 2 eV in our tests of three dioxides.", "r²SCAN+U+rVV10 can choose the wrong magnetic order, or give one to a crystal that really has none."], "caution": "The crystal's structure or ground state is in some doubt; see the notes after the results.", "structure": {"cell": {"a": 6.728, "c": 11.954}, "sites": [["Na", "2b", 0, 0, 0], ["Mn", "2c", "1/3", "2/3", 0.25], ["Pu", "2d", "2/3", "1/3", 0.25], ["Cl", "12i", 0.0211, 0.3587, 0.1284]], "relaxed_in": "r²SCAN+U+rVV10 (U = 1.7 eV on Mn)", "starting_structure": "a calculated one from the Alexandria database"}, "values": {"band_gap_eV": 3.61, "gap_type": "indirect", "valence_top_at": "A", "conduction_bottom_at": "L", "least_direct_gap_eV": 3.65, "least_direct_gap_at": "A", "band_gap_with_spin_orbit_eV": null, "sizes_of_the_largest_moments_within_atomic_spheres_μB": {"Pu": 4.71, "Mn": 4.5}}, "ground_state": {"method": "r²SCAN+U+rVV10", "program": "dft", "energy_above_hull_meV_per_atom": 36, "band_gap_eV": 1.15, "band_gap_with_spin_orbit_eV": 0.99, "magnetic_order": "antiferromagnetic"}, "notes_on_the_results": {"notes": ["HSE06 with spin–orbit coupling isn't set up here for magnets. The change that the coupling makes in r²SCAN+U+rVV10 would leave a gap of 3.45 eV, but what it does to this partly filled shell there needn't hold in HSE06.", "The remaining notes are on the crystal's structure and ground state.", "The ground state's moments on plutonium are the spins alone, without the orbital moments that spin–orbit coupling brings. The real moments on plutonium, and their order, may be quite different, or they may vanish.", "A distortion to a lower symmetry strains the crystal by up to 0.8% and shifts atoms by up to 0.02 Å, which is averaged out in the structure that is given."]}, "run_times": {"this_property": ["HSE06 single point with band energies, 2 runs (18 atoms, 18 k-points, bands at 4 k-points, spin-polarised): 7.6 to 8.7 min each on 16 vCPUs (Intel Xeon).", "PBEsol+U single point, 2 runs (18 atoms, 12 k-points, spin-polarised): 39 to 61 s each on 4 vCPUs (Intel Xeon).", "PBEsol+U search for the lowest filling of the orbitals (18 atoms, 12 k-points, spin-polarised, light settings): 3.7 min on 4 vCPUs (Intel Xeon).", "Together these used 4.7 vCPU-hours."]}}